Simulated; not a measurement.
{"formula": "K2TlSmI6", "space_group": "R3", "property": "band gap", "method": {"name": "HSE06, without phonons or spin–orbit coupling, but for the values that name the coupling", "program": "our DFT code", "known_error": "In our tests on ten halides of Tl or Pb, HSE06 without spin–orbit coupling missed the measured gap by 0.3 eV on average, either way."}, "notes": ["HSE06's band edges were sought on its k-mesh, at points where the ground state's bands lie at or near their edges, and where its own levels pointed to a narrower gap. So a place that symmetry doesn't fix is usually taken from those bands, and is only rough.", "Real 4f levels can lie within the gap, and absorb light below it.", "In our tests on five halides of Tl or Pb, HSE06's gap with the coupling was 0.4 to 1.0 eV narrower than the measured one.", "Coordinates of k are in the reciprocal axes of the conventional cell.", "The remaining notes are on the crystal's structure and ground state.", "Sm is calculated as trivalent, with its 4f electrons held in the core, so their moment and levels are left out. Its PAW file is pslibrary's, regenerated with an added f projector that was set by agreement with VASP.", "Sm's empty 4f level may really lie below the conduction band, and narrow the gap.", "The ground state's values with spin–orbit coupling are our DFT code's without it, plus the changes that VASP finds in r²SCAN, since our DFT code can't add it with our PAW files that hold 4f electrons in the core."], "caution": "The crystal's structure or ground state is in some doubt; see the notes after the results.", "values": {"band_gap_eV": 3.75, "gap_type": "indirect", "valence_top_at": "near k = (0, 0, 0.8)", "conduction_bottom_at": "zone-boundary point k = (0.5, 0, 0.5)", "least_direct_gap_eV": 3.86, "least_direct_gap_at": "zone-boundary point k = (0.5, 0, 0.5)", "band_gap_with_spin_orbit_eV": 3.5, "least_direct_gap_with_spin_orbit_eV": 3.57}, "structure": {"cell": {"a": 8.593, "c": 21.727}, "sites": [["K", "3a", 0, 0, 0], ["K", "3a", 0, 0, 0.4843], ["Tl", "3a", 0, 0, 0.2004], ["Sm", "3a", 0, 0, 0.691], ["I", "9b", 0.0157, 0.392, 0.4357], ["I", "9b", 0.0543, 0.6799, 0.271]], "relaxed_in": "r²SCAN+rVV10", "starting_structure": "a calculated one from the Alexandria database"}, "ground_state": {"method": "r²SCAN+rVV10", "program": "our DFT code", "energy_above_hull_meV_per_atom": 53, "band_gap_eV": 3.26, "band_gap_with_spin_orbit_eV": 3.01, "magnetic_order_without_4f_moments": "none"}, "notes_on_the_results": {"notes": ["The gap with spin–orbit coupling is HSE06's, less the 0.25 eV that the coupling takes from the gap in VASP's r²SCAN on this structure. That is only an estimate, and may be too wide, since VASP's band edges weren't searched for. The least direct gap with it is estimated in the same way. The coupling can't be added in our DFT code, since our PAW files with 4f electrons in the core are only scalar-relativistic.", "The remaining notes are on the crystal's structure and ground state.", "The ground state's band edges weren't searched for again with spin–orbit coupling, so its gap with that may be too wide."]}, "run_times": {"this_property": ["Our DFT code, HSE06 single point with band energies (10 atoms, 16 k-points, bands at 4 k-points): 4.4 min on 16 vCPUs (Intel Xeon)."]}}